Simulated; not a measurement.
{"formula": "Ta5CrRu4", "space_group": "P4/mmm", "property": "electric field gradients and quadrupole couplings", "method": {"name": "r²SCAN", "program": "dft", "known_error": "In our tests on 74 crystals, none a known magnet or with a U, 83 quadrupole couplings lay typically 10% from the measured ones, but small ones can be far off, and in four salts with nearly degenerate d orbitals Fe's Mössbauer splittings were mostly 1.6 to 3 times too large."}, "notes": ["The gradients are for atoms at rest. Vzz is the tensor's principal value of largest size. A coupling is the size of eQVzz/h, for the isotope's tabulated quadrupole moment Q (Stone, IAEA, INDC(NDS)-0833, 2021). A site's number counts its element's sites in the structure's order.", "Spin–orbit coupling is left out, which can move the gradients at and beside Ta. In our tests it moved some heavy elements' by next to nothing, and Bi's in Bi₂Se₃ by over half.", "The gradients are those of the magnetic state, whose order, uneven filling of the orbitals or slight distortion can give a site a gradient or an asymmetry that the structure's symmetry forbids. Where it makes a site's atoms differ, the largest is given. An NQR line leaves out the hyperfine field of that order, which would split it.", "The remaining notes are on the crystal's structure and ground state.", "r²SCAN puts the magnetic metals Cr, Fe and Co too low in energy beside many of their compounds, so one that has been made can seem unstable, most of all where that element is among its competing phases."], "caution": "Some of these results are doubtful; see the notes after them.", "values": {"sites": {"Ta1": {"Vzz_1e21_V_per_m2": -1.47, "asymmetry": 0.0, "isotope": "181Ta", "quadrupole_coupling_size_MHz": 112, "highest_NQR_line_MHz": 24.1}, "Ta2": {"Vzz_1e21_V_per_m2": 6.0, "asymmetry": 0.0, "isotope": "181Ta", "quadrupole_coupling_size_MHz": 460, "highest_NQR_line_MHz": 98.5}, "Ta3": {"Vzz_1e21_V_per_m2": -0.71, "asymmetry": 0.0, "isotope": "181Ta", "quadrupole_coupling_size_MHz": 54.4, "highest_NQR_line_MHz": 11.6}, "Cr": {"Vzz_1e21_V_per_m2": 3.63, "asymmetry": 0.0, "Vzz_axis": "along c", "isotope": "53Cr", "quadrupole_coupling_size_MHz": 13.2, "highest_NQR_line_MHz": 6.58}, "Ru1": {"Vzz_1e21_V_per_m2": -3.69, "asymmetry": 0.0, "isotope": "101Ru", "quadrupole_coupling_size_MHz": 41.0, "highest_NQR_line_MHz": 12.3}, "Ru2": {"Vzz_1e21_V_per_m2": -1.39, "asymmetry": 0.0, "isotope": "101Ru", "quadrupole_coupling_size_MHz": 15.5, "highest_NQR_line_MHz": 4.65}}}, "structure": {"cell": {"a": 3.087, "c": 16.303}, "sites": [["Ta", "1a", 0, 0, 0], ["Ta", "2g", 0, 0, 0.206], ["Ta", "2g", 0, 0, 0.4086], ["Cr", "1d", 0.5, 0.5, 0.5], ["Ru", "2h", 0.5, 0.5, 0.1134], ["Ru", "2h", 0.5, 0.5, 0.3056]], "relaxed_in": "r²SCAN", "starting_structure": "a calculated one from the Alexandria database"}, "ground_state": {"method": "r²SCAN", "program": "dft", "energy_above_hull_meV_per_atom": 44, "magnetic_order": "ferromagnetic", "kind_of_order_is_decided_in_this_method": false}, "notes_on_the_results": {"notes": ["By Löwdin's projections, Cr's d orbitals hold 5.35 electrons, and dxy + dx²−y² − (dxz + dyz)/2 − dz² is −0.03, with z along the axis of Vzz. These counts move charge from anions to cations, so they compare only between sites with like neighbours, and to about 0.03 electron. A positive imbalance makes Vzz more positive, but uneven p orbitals, which aren't counted, often outweigh it.", "At Ta1, Ta2, Ta3, Ru1 and Ru2, a coarser mesh of k-points may change the gradient by up to a quarter, or by 0.04 × 10²¹ V/m² where it is small.", "The remaining notes are on the crystal's structure and ground state.", "The magnetic order is undecided, since the lowest states are too close to rank with confidence. DFT often gives a metal weak moments that the real one lacks, so this one's may not be real."]}, "run_times": {"this_property": ["r²SCAN single point with electric field gradients, 2 runs (10 atoms, spin-polarised): 46 s (1,350 k-points) and 77 s (2,646 k-points) on 16 vCPUs (AMD EPYC).", "r²SCAN single point (10 atoms, 576 k-points, spin-polarised): 76 s on 4 vCPUs (AMD EPYC).", "Together these used 38 vCPU-minutes."]}}